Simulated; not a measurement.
{"formula": "HgSe", "space_group": "P3_221", "property": "Seebeck coefficient against doping and temperature", "of": {"carriers": "electrons"}, "method": {"name": "Boltzmann equation at a constant relaxation time, on HSE06's bands with spin–orbit coupling, as our own script fitted them to its levels and r²SCAN's", "program": "The DFT code and BoltzTraP2 26.3.1", "known_error": "In our only tests with gaps over 1 eV in r²SCAN, on three oxides and TiCoSb, whose gaps reach 2.2 eV, it fell short of all 14 measured coefficients, typically by a third. Our checks add no k-points between the lines that a note describes, so a value can occasionally be off by several times what they show, above all where many bands cross near an edge, as in a supercell."}, "notes": ["Each mass is that of one parabolic band with as many electrons and the same conductivity or Seebeck coefficient.", "The values without an axis are for grains of all orientations side by side.", "While one sign of carrier conducts, the coefficient depends on how the relaxation time changes with energy, and not on its length. The second set of values has scattering in proportion to the density of states, which in doped crystals missed measurements by more, nearly always falling short, and sometimes had the wrong sign.", "Doping only moves the Fermi level in the static crystal's bands, which is crude at 10²¹ per cm³. Phonon drag and polarons are left out, and whether the crystal can be so doped or so heated isn't calculated.", "The remaining notes are on the crystal's structure and ground state.", "Without spin–orbit coupling, a narrow gap in r²SCAN+rVV10 of a compound of Sb, Te, Hg or Tl can be too wide as well as too narrow."], "caution": "Some of these results are doubtful; see the notes after them.", "values": {"net_doping_per_cm3": [1e+18, 1e+19, 1e+20, 1e+21], "seebeck_coefficient_microvolt_per_K": {"300 K": [-396, -204, -55, null], "600 K": [-475, -279, -102, null], "900 K": [-524, -327, -145, null]}, "seebeck_coefficient_with_scattering_by_density_of_states_microvolt_per_K": {"300 K": [-368, -179, -43, null], "600 K": [-447, -251, -78, null], "900 K": [-488, -291, -103, null]}, "seebeck_coefficient_by_axis_microvolt_per_K": {"a": {"300 K": [-404, -210, -57, null], "600 K": [-482, -286, -106, null], "900 K": [-530, -333, -148, null]}, "c": {"300 K": [-389, -197, -51, null], "600 K": [-467, -271, -97, null], "900 K": [-517, -320, -141, null]}}, "conductivity_over_relaxation_time_1e18_per_ohm_m_s": {"300 K": [0.068, 0.69, 7.7, null], "600 K": [0.072, 0.73, 7.8, null], "900 K": [0.075, 0.75, 7.7, null]}, "conductivity_over_relaxation_time_by_axis_1e18_per_ohm_m_s": {"a": {"300 K": [0.051, 0.53, 6.5, null], "600 K": [0.058, 0.59, 6.6, null], "900 K": [0.061, 0.62, 6.6, null]}, "c": {"300 K": [0.1, 1.0, 10, null], "600 K": [0.1, 1.0, 10, null], "900 K": [0.1, 1.0, 10, null]}}, "undoped_seebeck_coefficient_microvolt_per_K": {"900 K": -460}, "undoped_seebeck_coefficient_with_scattering_by_density_of_states_microvolt_per_K": {"900 K": -801}, "undoped_seebeck_coefficient_by_axis_microvolt_per_K": {"a": {"900 K": -307}, "c": {"900 K": -699}}, "undoped_conductivity_over_relaxation_time_1e18_per_ohm_m_s": {"900 K": 0.0016}, "undoped_conductivity_over_relaxation_time_by_axis_1e18_per_ohm_m_s": {"a": {"900 K": 0.0015}, "c": {"900 K": 0.0019}}, "undoped_carriers_of_each_sign_per_cm3": {"900 K": 1.7e+16}, "fermi_level_above_the_conduction_band_bottom_eV": {"300 K": [-0.05, 0.02, 0.18, null], "600 K": [-0.16, -0.03, 0.17, null], "900 K": [-0.28, -0.09, 0.16, null]}, "conductivity_mass_in_electron_masses": {"300 K": [0.42, 0.41, 0.36, null], "600 K": [0.39, 0.39, 0.36, null], "900 K": [0.38, 0.38, 0.36, null]}, "seebeck_mass_in_electron_masses": {"300 K": [0.47, 0.46, 0.4, null], "600 K": [0.43, 0.43, 0.4, null], "900 K": [0.42, 0.42, 0.42, null]}, "highest_power_factor_over_relaxation_time_1e10_W_per_m_K2_s": {"300 K": 3.5, "600 K": 14, "900 K": 32}, "doping_at_that_power_factor_per_cm3": {"300 K": 4e+20, "600 K": 5e+20, "900 K": 5e+20}, "seebeck_coefficient_at_that_power_factor_microvolt_per_K": {"300 K": -33, "600 K": -64, "900 K": -92}, "with_a_coefficient_of_at_least_100_microvolt_per_K": {"highest_power_factor_over_relaxation_time_1e10_W_per_m_K2_s": {"300 K": 3.2, "600 K": 8.4, "900 K": 20}, "doping_at_that_power_factor_per_cm3": {"300 K": 2e+19, "600 K": 6e+19, "900 K": 3e+20}, "seebeck_coefficient_at_that_power_factor_microvolt_per_K": {"300 K": -139, "600 K": -141, "900 K": -101}}, "gap_of_these_bands_eV": 1.4}, "structure": {"cell": {"a": 4.299, "c": 9.793}, "sites": [["Hg", "3a", 0.3041, 0, "2/3"], ["Se", "3b", 0.4857, 0, "1/6"]], "relaxed_in": "r²SCAN+rVV10", "starting_structure": "a calculated one from the Materials Project"}, "ground_state": {"method": "r²SCAN+rVV10", "program": "dft", "energy_above_hull_meV_per_atom": 0, "magnetic_order": "none"}, "notes_on_the_results": {"notes": ["The bands are r²SCAN's, corrected by a fit to HSE06's own levels at 37 k-points. Near the edges the fit misses a point that is left out of it by about 6 meV, on average.", "The bands have a gap of 1.40 eV, against a gap of 1.03 eV in r²SCAN with spin–orbit coupling.", "Within 0.3 eV of their bottom, the conduction bands have minima at Γ (one valley).", "The sums count the calculated bands' states within 1.2 eV of the band edges, with BoltzTraP2's limit on the Fermi function's argument (fd._FD_XMAX) set to 60. For the second set, our script finds the mean squared velocity at each energy in bins of 0.005 meV, on up to eight randomly shifted k-meshes.", "BoltzTraP2 interpolated the bands from 435 k-points that symmetry leaves distinct, and misses further points near the edges by about 1 meV. The crystal's lattice planes lie up to 9.8 Å apart, so each k-point near a band edge was put on a line of 12 across the zone, at right angles to those planes. As a check, the sums were repeated with lines of half as many, and with a Fourier series that is smoother from one line to the next, each time with other random shifts. That changes the given tables of Seebeck coefficients and conductivities by 5% or less, with a coefficient's size taken as at least 86 μV/K and at most 500.", "The undoped values hang on the gap, and the coefficient above all on the assumption that electrons and holes have the same relaxation time. At 900 K they hold only for a perfect crystal, since a real one's defects can outnumber so few carriers. At 300 and 600 K so few carriers cross the gap that they aren't given.", "A null Seebeck coefficient at one doping is where the Fermi level would lie over 0.5 eV beyond the gap, which wasn't calculated.", "The highest power factor is sought among the dopings of 10¹⁷ to 10²¹ per cm³ that give the coefficient the carriers' own sign, and leave the Fermi level within 0.5 eV of the gap. At 300, 600 and 900 K it is still rising at one of those limits. At 300, 600 and 900 K its coefficient is under 100 μV/K in size, so the carriers' own conduction of heat would leave a poor thermoelectric."]}, "run_times": {"this_property": ["r²SCAN single point, 2 runs (6 atoms): 6 s (81 k-points) and 8 s (243 k-points) on 4 vCPUs.", "r²SCAN single point with band energies, 4 runs (6 atoms, 81 k-points): from 3 s (bands at 19 k-points) to 16 s (bands at 69 k-points) on 4 vCPUs, summing to 34 s.", "r²SCAN+SOC single point with band energies, 5 runs (6 atoms, 81 k-points): from 14 s (bands at 31 k-points) to 28 s (bands at 132 k-points) on 16 vCPUs, summing to 1.9 min.", "r²SCAN+SOC single point with band energies, 2 runs (6 atoms, 81 k-points): 20 s (bands at 7 k-points) and 22 s (bands at 14 k-points) on 4 vCPUs (AMD EPYC).", "Gaussian-process model of a hybrid's correction to the bands, 3 runs: 1 to 2 s each on 4 vCPUs (AMD EPYC), summing to 4 s.", "HSE06+SOC single point with band energies, 2 runs (6 atoms, 36 k-points, light settings): 2.1 min (bands at 12 k-points) and 2.8 min (bands at 18 k-points) on 16 vCPUs (AMD EPYC).", "BoltzTraP2, band interpolation and Boltzmann transport, 3 runs (6 atoms, 12 bands): from 14 s (435 irreducible k-points) to 17 s (285 irreducible k-points) on 4 vCPUs (AMD EPYC), summing to 46 s.", "BoltzTraP2, band interpolation and search for valleys (6 atoms, 12 bands, 176 irreducible k-points): 4 s on 4 vCPUs (AMD EPYC).", "Together these used 2.0 vCPU-hours."]}}